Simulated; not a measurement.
{"material": "amorphous Al₇₃Hf₂₇ oxynitride with 47% N", "nominal_atomic_percent": {"Al": 31.41, "Hf": 11.62, "N": 26.78, "O": 30.19}, "how_its_cells_were_made": "The learned potential PET-MAD-S 1.6 cooled 6 melts of about 100 atoms (starting temperature 3900 to 4400 K) at 86 to 96 K/ps, with its pressure corrected to DFT's, to 45% of their starting temperature, and then to 300 K in a few ps. VASP, in r²SCAN+rVV10 without spin, then relaxed each glass's atoms and volume at 0 K. Springs kept the hot anions from pairing. So fast a quench leaves more disorder than a real glass has, and the composition may really crystallise or unmix.", "cell": "Number 3 of 6. One cell's values scatter about the glass's.", "atoms_in_the_cell": {"Al": 31, "Hf": 12, "N": 27, "O": 30}, "structure": {"method": "A learned potential's quench, last relaxed in r²SCAN+rVV10 by our DFT code.", "cubic_cell_side_angstrom": 10.543, "positions_angstrom": {"Al": [[9.19, 0.61, 4.06], [10.51, 5.41, 2.38], [2.41, 3.54, 7.06], [7.04, 0.41, 8.38], [8.99, 2.45, 1.49], [7.05, 7.25, 2.1], [8.08, 5.05, 0.02], [2.99, 4.61, 1.03], [4.8, 4.95, 5.8], [0.68, 4.02, 10.46], [4.75, 10.04, 9.18], [0.45, 10.39, 1.98], [0.66, 1.36, 6.87], [9.71, 4.25, 6.95], [1.63, 7.27, 1.91], [2.5, 1.86, 1.9], [0.37, 8.76, 7.05], [8.3, 2.71, 9.22], [2.92, 1.4, 4.75], [2.54, 4.26, 3.99], [8.89, 6.48, 5.83], [6.44, 7.31, 4.96], [7.29, 10.04, 2.03], [4.96, 10.2, 4.87], [2.16, 6.42, 9.97], [9.4, 8.07, 0.79], [4.26, 6.47, 3.24], [9.55, 8.25, 3.75], [1.98, 8.83, 4.45], [10.41, 6.42, 8.84], [9.73, 10.25, 9.19]], "Hf": [[7.67, 4.92, 3.57], [4.75, 1.78, 7.14], [0.01, 2.94, 3.94], [7.68, 7.59, 8.37], [7.45, 2.73, 5.84], [3.83, 2.01, 10.01], [4.84, 7.42, 10.46], [5.27, 4.74, 8.57], [5.91, 1.77, 2.95], [1.85, 9.53, 9.94], [3.83, 9.41, 2.09], [3.89, 8.19, 6.82]], "N": [[9.27, 4.0, 2.56], [2.01, 8.39, 6.22], [10.29, 7.27, 2.28], [5.52, 1.22, 9.02], [9.4, 3.57, 10.47], [8.46, 0.92, 9.33], [3.1, 4.4, 5.65], [9.38, 5.95, 7.52], [10.43, 9.58, 0.32], [8.84, 4.54, 5.28], [2.11, 2.49, 3.58], [3.87, 5.56, 10.2], [3.07, 0.4, 9.27], [5.52, 5.88, 4.4], [0.58, 10.43, 7.97], [1.33, 5.56, 1.06], [7.64, 8.55, 1.01], [7.9, 7.09, 3.83], [2.84, 7.71, 3.26], [2.14, 3.02, 0.51], [2.72, 7.95, 0.54], [3.7, 3.27, 8.37], [5.65, 10.22, 3.04], [10.11, 1.4, 2.51], [2.24, 0.06, 1.5], [10.16, 1.47, 5.36], [5.83, 3.68, 6.75]], "O": [[0.65, 3.25, 7.2], [6.79, 1.05, 6.74], [2.48, 1.7, 6.44], [1.08, 5.13, 9.11], [6.42, 3.46, 3.93], [7.31, 5.58, 1.53], [9.35, 8.65, 8.29], [9.88, 7.97, 5.54], [7.44, 1.38, 1.62], [5.18, 8.47, 5.18], [4.73, 1.52, 4.85], [3.15, 10.23, 4.23], [4.46, 10.22, 6.72], [7.63, 1.41, 4.27], [1.18, 7.62, 8.93], [0.52, 9.46, 3.6], [8.57, 9.7, 3.31], [4.66, 6.19, 7.2], [4.0, 8.39, 8.8], [6.37, 6.46, 9.45], [4.34, 2.04, 1.63], [3.57, 4.91, 2.67], [7.32, 7.2, 6.47], [4.93, 9.49, 0.37], [0.9, 4.88, 3.8], [9.12, 6.59, 10.14], [8.57, 3.07, 7.53], [6.97, 3.96, 9.61], [6.51, 9.23, 8.52], [5.23, 7.32, 1.98]]}}, "density": {"method": "The volume that VASP's r²SCAN+rVV10 gave after the learned potential's quench.", "known_error": "It was 4% from the measured density (root mean square) in 45 oxide glasses and dense films.", "g_per_cm3": 5.44}, "thermal_conductivity": {"method": "Calculated by the harmonic theory of Allen and Feldman, in r²SCAN+rVV10 without spin, by our plane-wave PAW DFT code. That relaxed the cell's atoms again at its volume, to 0.003 eV/Å, and found its force constants by perturbation theory, at 500 eV and Γ. They were interpolated to 4×4×4 wavevectors, with the long-ranged forces of the Born charges. A mode's diffusivity sums its couplings to the others by the heat flux, and we gave that sum's delta function a Gaussian's standard deviation of 1.5 meV, which is four spacings of the lower half of the modes. The modes have Bose–Einstein statistics, and the structure is frozen at every temperature. Anharmonicity, the long free paths of sound waves, any electrons' heat and a film's interfaces are left out.", "known_error": "It usually reads low, and it failed its check on films. For about 55 bulk oxide glasses at room temperature, it gave a median 0.8 of the measured value, and 0.65 to 1.1 for eight in ten. About a quarter of those were measured as diffusivities, which we multiplied by our own heat capacities. For 19 oxide and nitride films the median was 0.8 too, but that range was 0.5 to 1.6, and it predicted the changes between one laboratory's films no better than assuming none. In–Zn and In–Ga–Zn oxides read 0.45 to 0.75, and no oxide of Hf or Zr could be checked. Other temperatures are nearly unchecked, and the cold values can be much lower still, as Si₃N₄'s was at 100 K.", "at_300_k_w_per_m_k": 0.946, "along_x_y_and_z_at_300_k_w_per_m_k": [0.886, 1.05, 0.9], "by_temperature_w_per_m_k": {"100 K": 0.354, "150 K": 0.559, "200 K": 0.725, "250 K": 0.852, "300 K": 0.946, "400 K": 1.07, "500 K": 1.14, "600 K": 1.18}}, "dielectric_response": {"method": "Perturbation theory in r²SCAN+rVV10 by our DFT code, on a shifted 2×2×2 mesh, with the ions' part from the harmonic modes at Γ. One soft mode can dominate that part in a cell.", "known_error": "These weren't themselves checked against measurements. In 356 oxide cells both constants were a median 2% above those of a method in VASP, whose static constant erred by about 25% against measured oxides. That one was 1.6 to 1.8 times too high for five of nine films with much La or Zr, and only 0.4 to 0.6 of the four highest measured constants, those of Nb₂O₅, SrTa₂O₆, LaLuO₃ and a bismuth borate.", "electronic_dielectric_constant": 4.25, "static_dielectric_constant": 13.1, "mean_born_charges_e": {"Al": 2.71, "Hf": 4.54, "N": -2.6, "O": -2.28}}, "run_times": ["r²SCAN+rVV10 relaxation, perturbation theory with a field and Allen–Feldman sums in our DFT code (100 atoms): 443 s on 16 vCPUs (AMD EPYC)."]}